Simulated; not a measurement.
{"formula": "Zr3NiPd3As4", "space_group": "Pm", "property": "band gap", "method": {"name": "HSE06, without phonons or spin–orbit coupling", "program": "dft", "known_error": "In our tests HSE06 closed several narrow gaps, of up to 0.3 eV, and an optical one of 0.75 eV. A zero can also be false where the real crystal has a lower symmetry."}, "structure": {"cell": {"a": 6.575, "b": 3.902, "c": 7.57, "beta": 90.18}, "sites": [["Zr", "1a", 0, 0, 0], ["Zr", "1a", 0.4978, 0, 0.1448], ["Zr", "1b", 0.5661, 0.5, 0.5165], ["Ni", "1a", 0.8851, 0, 0.3759], ["Pd", "1a", 0.4082, 0, 0.766], ["Pd", "1b", 0.1734, 0.5, 0.2727], ["Pd", "1b", 0.6846, 0.5, 0.8876], ["As", "1a", 0.2696, 0, 0.4574], ["As", "1a", 0.817, 0, 0.6831], ["As", "1b", 0.2775, 0.5, 0.9474], ["As", "1b", 0.7897, 0.5, 0.2126]], "relaxed_in": "r²SCAN", "starting_structure": "a calculated one from the Open Quantum Materials Database"}, "values": {"band_gap_eV": 0.0}, "ground_state": {"method": "r²SCAN", "program": "dft", "energy_above_hull_meV_per_atom": 24, "band_gap_eV": 0.0, "magnetic_order": "none"}, "notes_on_the_results": {"notes": ["The valence and conduction bands overlap, by at least 0.45 eV."]}, "run_times": {"this_property": ["HSE06 single point with band energies (11 atoms, 72 k-points, bands at 13 k-points): 70 s on 16 vCPUs (Intel Xeon)."]}}